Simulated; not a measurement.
{"molecule": "BCl3(OMe2)", "what": "The cross section and rate for the ionisation of trichloro(dimethyl ether)boron by electrons, with its polarisability, in the gas", "formula": "C2H6BCl3O", "ligands": {"OMe2": "dimethyl ether"}, "about": "Each species is calculated as one molecule in vacuum, in its lowest form found. Molecules are chosen to fill series, and some have never been made.", "series": ["The ions of MCl3(OMe2), in the gas", "The ions of B(OMe2)X3, in the gas", "The ions of BCl3L (L neutral), in the gas"], "method": {"structure": "The lowest form found of the neutral, a singlet, from starts that the learned potential OrbMol-v2 proposed. It was relaxed in ωB97X-D3(BJ), in PySCF.", "cross_section": "The binary-encounter-Bethe (BEB) model of Kim and Rudd (Phys. Rev. A 50, 3954), a formula with no fitted constant, on the binding and kinetic energies of Hartree–Fock orbitals from PySCF 2.15.1. Those are in def2-TZVP. The level with the largest share (94%) of the orbital that ωB97X-D3(BJ)'s ion lacks is moved to ωB97M-V's vertical ionisation energy, as is any that lies above that, and the others keep Hartree–Fock's energies, which are often too deep. The rates depend strongly on those levels, so they're rougher than the peak. It's the total over all the ions that a collision gives, but leaves out excitation followed by autoionisation. Orbitals of like energies are listed together. Atoms beyond Ne have that basis uncontracted, and SBKJC core potentials, after Huo and Kim (Chem. Phys. Lett. 319, 576). Ionisation from those cores is left out.", "on_G₀W₀'s_levels": "The same sum, on ωB97X-D3(BJ)'s orbitals in that basis, with their binding energies from PySCF's G₀W₀ (density-fitted, by analytic continuation), and with no level moved. Each estimates a band of the photoelectron spectrum, without spin–orbit coupling, though beyond about 20 eV a real band often breaks up into satellites. Levels that DFT puts deeper than 40 eV only keep DFT's energies, and are marked so. A level's make-up is Löwdin's, in the free atoms' orbitals.", "dipole_and_polarisability": "ωB97M-V without its VV10 term, in PySCF, with all electrons in x2c-TZVPPall and diffuse functions. The polarisability is the electronic part alone, from the dipole in small static fields."}, "checks_against_measurements": ["On 13 measured peak cross sections of main-group molecules (etchants, CO2 and halides of Si, Ga, Ge and Sn), BEB on Hartree–Fock's levels is off by a mean of 1.54 Å² (20.6%), and it misses the limits that were set beforehand (20% in values, 50% in their differences, and 85% of those with the right sign). Its mean signed error is -9.8%, and its largest is 3.71 Å². Its differences between related molecules are 38% off, and 10 of the 11 that are clearly not zero have the right sign. On those 13, BEB on G₀W₀'s levels is off by 22.7%, and misses the limits too. On 7 more (alcohols, oxides of nitrogen and C2H2), which are too few to judge, the two are off by 12.5% and 20.6%, or 16.1% and 19.5% with a rough value for SiMe4.", "The rates, and the cross sections away from the peak, aren't checked.", "On 240 measured photoelectron bands up to 20 eV, of 50 small closed-shell molecules with no metal (matched in order), G₀W₀ is off by a mean of 0.24 eV (1.6%) and at most 1.0 eV, which passes the limit of 3% that was set beforehand. On 58 measured first bands of closed shells, many with heavy atoms, G₀W₀ is off by a mean of 0.15 eV (1.3%) and at most 0.5 eV, which passes the limit of 3% that was set beforehand. Radicals' aren't checked.", "On 16 measured polarisabilities (of hydrides, halides, three metallocenes and OsO4), ωB97M-V is off by a mean of 0.31 Å³ (3.6%), which passes the limit of 6% that was set beforehand, as do its trends. It had no case like this one, so this counts as unchecked."], "vertical_ionisation_energy_eV": {"ωB97M-V": 10.38, "PBE0-D3(BJ)": 10.01, "r²SCAN-D4": 9.77, "B2GP-PLYP-D3(BJ)": 10.35, "CCSD(T)": 10.53}, "Hartree–Fock_orbitals_[binding_eV,kinetic_eV,electrons]": [[11.2, 25.8, 2, "moved to the ionisation energy"], [11.7, 25.2, 4], [12.4, 24.2, 4], [12.7, 27.2, 2], [14.1, 42.7, 2], [14.9, 24.6, 2], [15.3, 30.7, 2], [16.1, 33.5, 4], [16.7, 28.2, 2], [17.7, 26.2, 2], [19.4, 43.8, 2], [20.0, 39.9, 2], [21.2, 40.4, 2], [26.1, 41.7, 2], [27.9, 38.4, 2], [29.0, 15.3, 2], [29.1, 17.9, 2], [30.6, 16.1, 2], [40.3, 68.4, 2], [210.7, 297.0, 2], [308.3, 436.0, 4], [562.7, 794.4, 2]], "BEB_cross_section_Å²": {"12 eV": 0.288, "15 eV": 2.03, "20 eV": 5.83, "30 eV": 11.6, "50 eV": 16.6, "70 eV": 17.7, "100 eV": 17.3, "200 eV": 13.7, "500 eV": 8.01, "1000 eV": 4.84}, "its_peak": {"eV": 75, "Å²": 17.8}, "BEB_rate_coefficient_for_Maxwellian_electrons_m³_per_s": {"kT = 2 eV": {"value": 2.9e-16, "with_the_methods'_highest_and_lowest_ionisation_energies": [2.8e-16, 3.4e-16]}, "kT = 3 eV": {"value": 2.8e-15, "with_the_methods'_highest_and_lowest_ionisation_energies": [2.7e-15, 3e-15]}, "kT = 5 eV": {"value": 2e-14, "with_the_methods'_highest_and_lowest_ionisation_energies": [2e-14, 2.1e-14]}, "kT = 10 eV": {"value": 1.1e-13, "with_the_methods'_highest_and_lowest_ionisation_energies": [1.1e-13, 1.2e-13]}}, "on_G₀W₀'s_levels": {"G₀W₀_levels_[binding_eV,kinetic_eV,electrons,make-up]": [[10.6, 26.0, 2, "99% Cl 3p"], [11.0, 25.5, 4, "98% Cl 3p"], [11.7, 24.6, 4, "97% Cl 3p"], [11.9, 29.1, 2, "83% Cl 3p"], [12.8, 48.5, 2, "44% O 2p, 23% Cl 3p"], [14.0, 25.0, 2, "72% Cl 3p"], [14.3, 28.3, 2, "52% Cl 3p"], [15.1, 33.6, 4, "40% C 2p, 26% H 1s"], [15.8, 28.6, 2, "58% C 2p, 35% H 1s"], [16.4, 26.6, 2, "43% Cl 3p, 20% C 2p"], [18.1, 37.0, 2, "39% C 2p, 36% O 2p"], [18.1, 44.7, 2, "36% O 2p, 36% C 2p"], [19.3, 40.1, 2, "37% O 2p, 23% C 2p"], [23.4, 43.0, 2, "34% C 2s, 31% H 1s"], [24.5, 15.5, 2, "80% Cl 3s"], [24.7, 37.5, 2, "37% C 2s, 21% H 1s"], [24.9, 20.6, 2, "60% Cl 3s"], [25.7, 16.6, 2, "70% Cl 3s, 20% B 2s"], [34.5, 68.7, 2, "62% O 2s"], [189.9, 296.7, 2, "100% B 1s", "DFT's"], [282.1, 435.5, 4, "99% C 1s", "DFT's"], [526.3, 793.8, 2, "100% O 1s", "DFT's"]], "BEB_cross_section_Å²": {"12 eV": 0.474, "15 eV": 2.71, "20 eV": 7.15, "30 eV": 13.6, "50 eV": 18.9, "70 eV": 19.9, "100 eV": 19.3, "200 eV": 15.1, "500 eV": 8.76, "1000 eV": 5.28}, "its_peak": {"eV": 72, "Å²": 19.9}, "BEB_rate_coefficient_for_Maxwellian_electrons_m³_per_s": {"kT = 2 eV": 3.9e-16, "kT = 3 eV": 3.6e-15, "kT = 5 eV": 2.5e-14, "kT = 10 eV": 1.4e-13}, "agreement": "Its first level, at 10.62 eV, is 2% above ωB97M-V's vertical ionisation energy. Its peak is 12% above that on Hartree–Fock's levels, and its rate at kT = 3 eV is 28% above theirs."}, "in_ωB97M-V": {"dipole_moment_D": 6.05, "mean_polarisability_Å³": 12.9}, "atoms_in_ωB97X-D3(BJ)_Å": "B 0.000 0.000 0.000; Cl -0.297 -1.781 -0.176; Cl -0.435 0.918 -1.503; Cl 1.668 0.397 0.632; C -0.982 -0.199 2.411; O -1.025 0.514 1.147; C -1.083 1.949 1.360; H -1.874 0.093 2.980; H -0.060 0.068 2.945; H -1.001 -1.267 2.180; H -1.968 2.150 1.977; H -1.179 2.418 0.377; H -0.162 2.278 1.860", "run_times": ["ωB97X-D3(BJ) relaxations of a neutral species, with its vibrations, and its single points in four functionals and with spin–orbit coupling, and its ions at that structure, its Hartree–Fock orbitals and its dipole in small fields, in PySCF (13 atoms): 604 s on 8 vCPUs (AMD EPYC).", "ωB97X-D3(BJ) single points of a neutral and its cation, with the neutral's Hartree–Fock orbitals and G0W0 levels, in PySCF (13 atoms): 142 s on 4 vCPUs (AMD EPYC)."]}